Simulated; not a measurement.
{"formula": "Mg4Ga5Al2", "space_group": "P2/m", "property": "relaxed structure and formation energy", "method": {"name": "r²SCAN", "program": "dft", "known_error": "On alloys and other crystals with few anions or none in our tests, it missed measured formation enthalpies by 0.05 eV per atom and volumes by 1.5% on average. Its competing phases and elements may have used any of our builds. Put on one zero, their energies agreed within 0.13 meV per atom in nine of ten, but about one magnetic run in fifty ended in another state."}, "notes": ["A learned potential took the relaxation's first steps, and DFT finished it. No distortion of lower symmetry was looked for, except any that an order of spins or orbitals brings, so the crystal may be unstable against one.", "The hull is built from a list of measured and predicted phases of these elements, in the same method. Most of those were relaxed by a learned potential and then loosely by DFT, which in a few left the potential's cell as it was.", "The states at the Fermi level are averaged over about 0.1 eV.", "A label such as Mg1 counts that element's sites, in the structure's order.", "The formation energy is relative to hcp Mg, α-Ga and fcc Al.", "Our list of phases has no other structure of this formula, so none was compared."], "values": {"formation_energy_eV_per_atom": -0.059, "energy_above_hull_meV_per_atom": 78, "cohesive_energy_eV_per_atom": 2.62, "band_gap_eV": 0.0, "states_at_fermi_level_per_eV_per_atom": 0.38, "unenhanced_sommerfeld_coefficient_mJ_per_K2_per_mol_of_atoms": 0.9, "density_g_per_cm3": 4.13, "volume_Å3_per_atom": 18.26, "magnetic_order": "none", "dimensions_of_bonding": 3, "is_polar": false, "nearest_neighbours_Å": {"Al–Al": 2.64, "Ga–Al": 2.68, "Ga–Ga": 2.73, "Mg–Ga": 2.89}, "neighbours": {"Mg1": "6 Ga (2 at 2.92, 2 at 2.99 and 2 at 3.02 Å), 4 Al at 2.99 Å and 3 Mg (2 at 3.02 and 1 at 3.09 Å)", "Mg2": "8 Ga at 2.89 to 3.08 Å, 2 Al at 2.93 Å and 3 Mg (2 at 3.02 and 1 at 3.21 Å)", "Ga1": "6 Ga (2 at 2.73, 2 at 2.80 and 2 at 3.02 Å) and 4 Mg at 2.89 Å", "Ga2": "1 Al at 2.68 Å, 4 Ga (1 at 2.73, 1 at 2.84 and 2 at 3.02 Å) and 6 Mg (2 at 2.92, 2 at 3.02 and 2 at 3.08 Å)", "Ga3": "1 Al at 2.68 Å, 4 Ga (1 at 2.80, 1 at 2.84 and 2 at 3.02 Å) and 6 Mg (2 at 2.91, 2 at 2.99 and 2 at 3.03 Å)", "Al": "3 Al (1 at 2.64 and 2 at 3.02 Å), 2 Ga at 2.68 Å and 6 Mg (2 at 2.93 and 4 at 2.99 Å)"}, "lowest_mixture_of_other_formulas": [{"formula": "MgGaAl", "space_group": "Pnma", "share_of_atoms": 0.545, "formation_energy_eV_per_atom": -0.119, "structure_is_from": "Alexandria"}, {"formula": "MgGa2", "space_group": "P6_3/mmc", "share_of_atoms": 0.273, "formation_energy_eV_per_atom": -0.149, "structure_is_from": "the Materials Project"}, {"formula": "MgGa", "space_group": "Cmcm", "share_of_atoms": 0.182, "formation_energy_eV_per_atom": -0.173, "structure_is_by_analogy": true}], "energy_above_that_mixture_meV_per_atom": 78}, "structure": {"cell": {"a": 7.162, "b": 3.015, "c": 9.332, "beta": 94.7}, "sites": [["Mg", "2m", 0.2074, 0, 0.5607], ["Mg", "2m", 0.3289, 0, 0.1005], ["Ga", "1b", 0, 0.5, 0], ["Ga", "2n", 0.0687, 0.5, 0.2923], ["Ga", "2n", 0.3069, 0.5, 0.8329], ["Al", "2n", 0.4387, 0.5, 0.3628]], "relaxed_in": "r²SCAN", "before_relaxation": {"source": "a calculated one from the Alexandria database", "space_group": "P2/m", "cell": {"a": 7.281, "b": 3.154, "c": 9.172, "beta": 94.46}, "sites": [["Mg", "2m", 0.2113, 0, 0.5609], ["Mg", "2m", 0.3268, 0, 0.1009], ["Ga", "1b", 0, 0.5, 0], ["Ga", "2n", 0.0672, 0.5, 0.296], ["Ga", "2n", 0.307, 0.5, 0.8335], ["Al", "2n", 0.4367, 0.5, 0.3627]]}}, "notes_on_the_results": {"notes": ["No moments survive from a start with parallel spins."]}, "run_times": {"relaxation_and_ground_state": ["The learned potential PET-MAD, first guess at the structure, which DFT may not use (11 atoms): 13 s on 4 vCPUs (AMD EPYC).", "r²SCAN single point, 2 runs (11 atoms): 9 s (162 k-points, light settings) and 13 s (48 k-points, spin-polarised) on 4 vCPUs (AMD EPYC).", "r²SCAN single point, 2 runs (11 atoms): 6 s (162 k-points, spin-polarised, light settings) and 11 s (440 k-points) on 16 vCPUs (AMD EPYC).", "r²SCAN relaxation, 2 runs (11 atoms): 17 s (180 k-points, 8 steps) and 18 s (440 k-points, 5 steps) on 16 vCPUs (AMD EPYC).", "r²SCAN single point with band energies (11 atoms, 216 k-points, bands at 312 k-points): 12 s on 16 vCPUs (AMD EPYC).", "Together these used 19 vCPU-minutes."]}}